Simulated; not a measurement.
{"formula": "InSe", "space_group": "Pmmn", "property": "band gap", "method": {"name": "HSE06, without phonons or spin–orbit coupling, but for the values that name the coupling", "program": "dft", "known_error": "In our tests HSE06 closed several narrow gaps, of up to 0.3 eV, and an optical one of 0.75 eV. A zero can also be false where the real crystal has a lower symmetry."}, "notes": ["The calculation keeps the crystal's symmetry, so it could miss a gap that needs orbitals or charges to order, or atoms to pair."], "caution": "The crystal's structure or ground state is in some doubt; see the notes after the results.", "structure": {"origin_choice": 2, "cell": {"a": 4.088, "b": 14.727, "c": 5.464}, "sites": [["In", "2a", 0.25, 0.25, 0.2205], ["In", "4e", 0.25, 0.5467, 0.3324], ["Se", "2b", 0.25, 0.75, 0.4835], ["Se", "4e", 0.25, 0.1013, 0.9763]], "relaxed_in": "r²SCAN+rVV10", "starting_structure": "a calculated one from the Alexandria database"}, "values": {"band_gap_eV": 0.0, "band_gap_with_spin_orbit_eV": 0.0}, "measured": ["Measured on InSe (phase not stated): band gap 1.3 eV (300 K).", "Measured on InSe (phase not stated): band gap 1.32 eV (0 K).", "Measured on InSe (phase not stated): band gap 1.23 eV (single crystal, 298 K, indirect)."], "ground_state": {"method": "r²SCAN+rVV10", "program": "dft", "energy_above_hull_meV_per_atom": 72, "band_gap_eV": 0.0, "magnetic_order": "none"}, "notes_on_the_results": {"notes": ["When HSE06 is made self-consistent with spin–orbit coupling, there is still no gap.", "The remaining notes are on the crystal's structure and ground state.", "The crystal lies 72 meV per atom above another structure of this formula, one from the Materials Project in space group R3m."]}, "run_times": {"this_property": ["HSE06 single point with band energies (12 atoms, 64 k-points, bands at 6 k-points): 59 s on 16 vCPUs (Intel Xeon).", "r²SCAN+SOC single point with band energies (12 atoms, 84 k-points, with a search for the band edges over many further k-points): 55 s on 16 vCPUs (Intel Xeon).", "HSE06+SOC single point with band energies (12 atoms, 64 k-points, bands at 3 k-points): 7.8 min on 32 vCPUs (Intel Xeon).", "r²SCAN single point (12 atoms, 24 k-points): 12 s on 4 vCPUs (Intel Xeon).", "r²SCAN single point (12 atoms, 288 k-points): 12 s on 16 vCPUs (Intel Xeon).", "r²SCAN single point with band energies (12 atoms, 140 k-points, bands at 146 k-points): 19 s on 16 vCPUs (Intel Xeon).", "Together these used 4.8 vCPU-hours."]}}